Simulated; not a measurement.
{"material": "A free film of monoclinic (P2₁/c) Hf0.5Zr0.5O2 with (-111) faces, 5 layers of cations thick, at its crystal's own lattice, with 1 × (NH3 taken up) on each face of the cell", "series": ["A free film of monoclinic (P2₁/c) Hf0.5Zr0.5O2 with (-111) faces, 5 layers of cations thick, at its crystal's own lattice, with both faces ended alike. What changes is the ending.", "A free film of a compound in the phase monoclinic (P2₁/c) with (-111) faces, 5 layers of cations thick, at its crystal's own lattice, with 1 × (NH3 taken up) on each face of the cell. What changes is the compound.", "A free film of monoclinic (P2₁/c) Hf0.5Zr0.5O2 with (-111) faces, 5 layers of cations thick, at its crystal's own lattice, with n × (NH3 taken up) on each face of the cell. What changes is the number n.", "A free film of Hf0.5Zr0.5O2 with faces that come from the fluorite cube's {111}, 5 layers of cations thick, at its crystal's own lattice, with 1 × (NH3 taken up) on each face of the cell. What changes is the phase and its face."], "method": "Plane-wave PAW DFT in VASP 6.6.1, with static nuclei and a 600 eV cutoff, on a neutral periodic film of Zr10Hf10O40H6N2 with 14 Å of vacuum and a dipole correction. It was cut from the crystal's r²SCAN+rVV10 structure (indexed on a cell of 5.107, 5.209 and 5.268 Å at 90.0°, 99.2° and 90.0°), with a face of 6.726 × 7.295 Å at 63.6°. Hf and Zr fill alternate planes, which cross the film. Energies are on a 1×2 k-mesh that is shifted off Γ. Levels are on a 2×2 one with Γ, which can miss a band's edge, and so are HSE06's energies, as differences from r²SCAN+rVV10's. One-shot HSE06 is HSE06's energy and levels on r²SCAN+rVV10's orbitals, without self-consistency. There is no vibrational energy, substrate or electrode. The learned potential PET-MAD, with an electrostatic term of ours, relaxed 1002 arrangements of a face on 1 cut of the crystal, with the inside held, and then 48 whole films. With its steps, r²SCAN+rVV10 relaxed 4 structures, and this is the lowest that keeps the phase. The others ended +0.06, +0.14 and +0.18 eV from it. No larger cell was searched, and no other phase unless the film fell into it. Every atom was free, with no symmetry. The other functionals' values are single points on that structure and on its crystal's. By our own marks, a film keeps its phase if at most a twentieth of its middle layers' bonds break, as few are new, and as vectors they lie within 0.42 Å of the crystal's on average. A bond that moves by over 1.2 Å counts as broken.", "known_errors": ["r²SCAN+rVV10's adsorption energies of water, with no vibrations, against 10 heats measured on oxides' powders: 39% off on average (our mark is 25%), and 10 are too large in size; the changes between them are 59% off (mark 50%), and 26 of 33 go the right way. This missed our marks.", "r²SCAN+rVV10's adsorption energies of water and ammonia, with no vibrations, against 6 from thermal desorption off single faces of TiO2 and MgO: 24% off on average (our mark is 25%), and 5 are too large in size; the changes between them are 40% off (mark 50%), and 6 of 6 go the right way. This met our marks.", "r²SCAN+rVV10's surface energies with water, against 7 measured on powders: 62% off on average (our mark is 25%), and 0 are too large in size; the changes between them are 92% off (mark 50%), and 13 of 17 go the right way. This missed our marks.", "The crystals' ionisation energies in HSE06, one-shot or self-consistent, against 9 from photoemission on oxides and GaN: 7% off on average (our mark is 10%), and 3 are too large in size; the changes between them are 71% off (mark 50%), and 24 of 27 go the right way. This missed our marks.", "A search with twice the effort, from another seed, found a lower form, by over 0.02 J/m², in 3 of 34 films with an ending or moved ions that keep their phase. The largest gain was 0.09 J/m², or 8% of their mean surface energy.", "The records give the forms so found, but a film with no such start may have missed as much.", "With hydrogen on the faces, the levels depend on which of several nearly tied arrangements is lowest. In 33 of our first 94 watered films with several forms, those within 0.1 eV of each other differed by over 0.5 eV in the vacuum's step, and by up to 1.9 eV, or 30% of an ionisation energy.", "In PBEsol, Quantum ESPRESSO's energies for each area differ from VASP's by 1.1% on average, in 82 of our bare films.", "On average over the 306 of our bare Hf0.5Zr0.5O2 films that had both, one-shot HSE06 differs from self-consistent HSE06 by 0.2% in the energy for each area, +0.05 eV (+0.6%) in the ionisation energy and +0.13 eV (+2.4%) in the gap."], "thickness_at_the_crystal's_density_nm": 1.57, "r²SCAN+rVV10_phase": "Of the 50 bonds that its middle has as cut, it has broken 0, and it has made 0 new. As vectors they lie 0.02 Å from the crystal's. The coordination there is 6.8. So it keeps its phase.", "energies": {"about": "The film's energy over that of its crystal and the gases, for the area of its two faces, so it's their mean. The cell takes up 2 NH3, as free molecules at 0 K.", "surface_energy_J_per_m2": {"r²SCAN+rVV10": 0.943, "r²SCAN": 0.771, "PBEsol": 0.703, "LDA": 0.803, "one-shot HSE06": 0.718, "spread_as_percent_of_the_main_value": 25}, "the_compound's_usual_phase": "monoclinic (P2₁/c)", "the_film's_energy_over_that_phase's_crystal_and_the_gases_meV_per_cation": {"r²SCAN+rVV10": 258.7, "r²SCAN": 211.5, "PBEsol": 192.9, "LDA": 220.5, "one-shot HSE06": 197.1}, "coverage": "2.27 × (NH3 taken up) per nm²", "energy_of_the_change_from_the_bare_film_eV": {"for": "each (NH3 taken up)", "r²SCAN+rVV10": -1.334, "r²SCAN": -1.169, "PBEsol": -1.164, "LDA": -1.477, "one-shot HSE06": -0.999, "methods_agree_on_the_sign": "yes"}}, "r²SCAN+rVV10_stress": {"about": "The film's stress beyond its crystal's, as the mean of its two faces. It's positive where a face would shrink, and x is along the cell's first axis.", "surface_stress_N_per_m": {"xx": 3.94, "yy": 2.5, "xy": 0.34}}, "levels_eV": {"the_top's_vacuum_over_the_bottom's": {"r²SCAN+rVV10": -0.01, "r²SCAN": -0.01, "PBEsol": 0.0, "LDA": 0.0}, "about_the_edges": "Against the vacuum beside each face. The film's own edges are its last filled and first empty levels, wherever in the film they lie. The crystal's edges are those of the bulk, placed by the mean potential at the middle layers' cations, so they leave out surface states and confinement.", "the_film's_own_edges": {"r²SCAN+rVV10": {"top": {"ionisation_energy": 5.46, "electron_affinity": 1.3}, "bottom": {"ionisation_energy": 5.47, "electron_affinity": 1.3}, "gap": 4.16}, "one-shot HSE06": {"top": {"ionisation_energy": 6.21, "electron_affinity": 0.85}, "bottom": {"ionisation_energy": 6.22, "electron_affinity": 0.86}, "gap": 5.36}}, "the_crystal's_edges": {"r²SCAN+rVV10": {"top": {"ionisation_energy": 5.68, "electron_affinity": 1.41}, "bottom": {"ionisation_energy": 5.68, "electron_affinity": 1.42}, "gap": 4.27}, "one-shot HSE06": {"top": {"ionisation_energy": 6.41, "electron_affinity": 0.96}, "bottom": {"ionisation_energy": 6.41, "electron_affinity": 0.97}, "gap": 5.44}}, "change_in_the_crystal's_ionisation_energy_from_the_bare_film_as_the_faces'_mean": {"r²SCAN+rVV10": -1.53, "one-shot HSE06": -1.53, "methods_agree_on_the_sign": "yes"}}, "r²SCAN+rVV10_structure": {"about": "Coordinations are Hoppe's effective ones, with their weighted bond lengths. An anion's charge is Bader's, with its hydrogens'. A face's anions are those down to 1.2 Å under its outer layer of cations.", "space_group_within_0.05_A": "P1", "its_cut_leaves_two_like_faces": true, "the_crystal": {"coordination": 6.7, "bond_A": 2.134, "bader_charge_e": 2.67, "anions": ["4 O on 3 cations at 2.09 Å, -1.31 e", "4 O on 4 cations at 2.20 Å, -1.36 e"]}, "layers_of_cations_from_the_top": {"coordination": [6.1, 6.8, 6.8, 6.8, 6.2], "bond_A": [2.132, 2.136, 2.135, 2.135, 2.132], "bader_charge_e": [2.63, 2.67, 2.67, 2.67, 2.63]}, "spacings_between_them_A": [3.159, 3.145, 3.145, 3.152], "their_changes_from_the_crystal's_percent": [0.4, -0.1, 0.0, 0.2], "each_face's_anions_and_any_foreign_ones_inside": {"top": ["1 NH3 on 1 cation at 2.38 Å, +0.06 e", "1 O on 2 cations at 2.01 Å, -1.26 e", "4 O on 3 cations at 2.15 Å, -1.33 e", "2 O on 4 cations at 2.19 Å, -1.36 e"], "bottom": ["1 NH3 on 1 cation at 2.35 Å, +0.07 e", "1 O on 2 cations at 2.01 Å, -1.26 e", "4 O on 3 cations at 2.15 Å, -1.34 e", "2 O on 4 cations at 2.19 Å, -1.36 e"]}, "cell_A": [[6.726, 0.0, 0.0], [3.239, 6.537, 0.0], [0.0, 0.0, 32.6]], "fractional_positions": {"H": "0.9130 0.7461 0.7857; 0.1597 0.7387 0.7801; 0.9347 0.9340 0.7610; 0.7727 0.9622 0.2381; 0.5495 0.1632 0.2201; 0.7987 0.1501 0.2143", "N": "0.0109 0.7787 0.7663; 0.6999 0.1180 0.2336", "O": "0.7747 0.2069 0.7306; 0.1499 0.3514 0.7180; 0.6565 0.8800 0.7146; 0.3842 0.5371 0.7050; 0.1119 0.8982 0.6897; 0.7893 0.5468 0.6721; 0.3419 0.0731 0.6638; 0.6853 0.2102 0.6531; 0.0933 0.5979 0.6352; 0.4506 0.7201 0.6228; 0.9969 0.2477 0.6161; 0.6906 0.8937 0.6035; 0.4106 0.2679 0.5860; 0.0936 0.9163 0.5758; 0.6524 0.4430 0.5694; 0.0075 0.5658 0.5577; 0.4004 0.9531 0.5373; 0.7553 0.0873 0.5262; 0.3089 0.6131 0.5192; 0.9980 0.2587 0.5073; 0.7207 0.6304 0.4905; 0.4008 0.2812 0.4793; 0.9608 0.8050 0.4730; 0.3120 0.9338 0.4610; 0.7057 0.3198 0.4407; 0.0638 0.4492 0.4297; 0.6160 0.9781 0.4226; 0.3083 0.6215 0.4117; 0.0278 0.9953 0.3941; 0.7124 0.6463 0.3826; 0.2657 0.1714 0.3764; 0.6182 0.2912 0.3632; 0.0277 0.6738 0.3453; 0.3743 0.8175 0.3349; 0.9216 0.3472 0.3267; 0.6083 0.9894 0.3098; 0.3357 0.3485 0.2925; 0.0475 0.0155 0.2851; 0.5683 0.5377 0.2812; 0.9370 0.6805 0.2682", "Hf": "0.5071 0.2123 0.7019; 0.4619 0.7647 0.6850; 0.8131 0.5803 0.6066; 0.7666 0.1325 0.5926; 0.1158 0.9474 0.5097; 0.0746 0.4964 0.4964; 0.4229 0.3118 0.4133; 0.3851 0.8565 0.3999; 0.7359 0.6755 0.3139; 0.6918 0.2339 0.3011", "Zr": "0.0235 0.6560 0.6981; 0.9748 0.2147 0.6857; 0.3275 0.0369 0.5986; 0.2901 0.5803 0.5853; 0.6390 0.3962 0.5021; 0.5975 0.9447 0.4890; 0.9471 0.7602 0.4059; 0.9006 0.3117 0.3922; 0.2524 0.1261 0.3134; 0.2041 0.6757 0.2962"}}, "run_times": ["a crystal's r²SCAN+rVV10 relaxation in VASP, with steps from PET-MAD (12 atoms): 255 s on 16 vCPUs (AMD EPYC).", "a search of the faces with the learned potential PET-MAD, 5 runs (60 to 68 atoms): 226 to 713 s each on 16 vCPUs (AMD EPYC, Intel Xeon).", "a film's r²SCAN+rVV10 relaxation in VASP, with steps from PET-MAD, 5 runs (60 to 68 atoms): 659 to 1,071 s each on 16 vCPUs (AMD EPYC, Intel Xeon).", "relaxations with the learned potential PET-MAD, 2 runs (60 to 68 atoms): 37 to 46 s each on 8 vCPUs (AMD EPYC, Intel Xeon).", "a film's single points in VASP, in r²SCAN+rVV10, r²SCAN, PBEsol and the LDA, with Bader's charges by critic2, 2 runs (60 to 68 atoms): 1,228 to 1,587 s each on 16 vCPUs (AMD EPYC, Intel Xeon).", "a film's one-shot HSE06 single point in VASP, after one in r²SCAN+rVV10 (68 atoms): 1,049 s on 32 vCPUs (Intel Xeon).", "a crystal's single points in VASP, in r²SCAN+rVV10, r²SCAN, PBEsol and the LDA, with Bader's charges by critic2 (12 atoms): 233 s on 8 vCPUs (AMD EPYC).", "a crystal's one-shot HSE06 single point in VASP, after one in r²SCAN+rVV10, 2 runs (12 atoms): 210 to 269 s each on 8 vCPUs (AMD EPYC).", "a crystal's single points in VASP, in r²SCAN+rVV10, r²SCAN, PBEsol and the LDA, with Bader's charges by critic2 (12 atoms): 322 s on 16 vCPUs (AMD EPYC).", "a film's one-shot HSE06 single point in VASP, after one in r²SCAN+rVV10 (60 atoms): 1,235 s on 16 vCPUs (Intel Xeon).", "a molecule's r²SCAN+rVV10 relaxation in VASP, and its single points in the other functionals (4 atoms): 344 s on 16 vCPUs (Intel Xeon)."]}